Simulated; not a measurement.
{"material": "Si₀.₀₃₁₂₅Ge₀.₉₆₈₇₅/Si₀.₈₇₅Ge₀.₁₂₅ on Si(001)", "family": "junctions of silicon, germanium and tin", "design": {"substrate": "Si", "face": "001", "first": "Si0.03125Ge0.96875", "second": "Si0.875Ge0.125"}, "junction": "Si₀.₀₃₁₂₅Ge₀.₉₆₈₇₅/Si₀.₈₇₅Ge₀.₁₂₅ on Si(001)", "substrate": "Si", "face": "001", "method": "VASP. Each layer is strained to the substrate's lattice and relaxed in r²SCAN+rVV10. Its band edges are HSE06's, plus the shift that spin–orbit coupling gives the valence edge in r²SCAN. A superlattice of the two, relaxed in r²SCAN, lines them up. An alloy's conduction edge is the centre of its lowest unfolded valley. Its valence edge comes from the centre of its cell's three top levels, split again by the standard three-band formula, with its parents' calculated splitting under this strain and the cell's own strength of spin–orbit coupling.", "check_against_measurements": {"summary": "Against 19 measured junctions on (001), the barrier for holes missed by 0.10 eV on average, which passed narrowly. Most were measured by only one laboratory each, 17 have pure silicon as one side, and only three differ in tin, by up to 10%. The four barriers for electrons all join silicon to alloys with at most 35% germanium, so those in germanium-rich or tin alloys are unchecked, as are junctions of germanium with its tin alloys, the (110) face and the gaps.", "properties": {"barrier for holes": {"bar": "met", "least_change_taken_as_resolved": "0.2 eV"}, "barrier for electrons": {"bar": "missed, with only four measured junctions against the six needed, though those were 0.05 eV off on average", "least_change_taken_as_resolved": "0.2 eV"}}}, "limits": "The atoms are at rest and the interfaces abrupt. Each layer is taken as coherent and uniform, whether or not it could be grown so. This method's gaps are mostly too small, by up to about 0.3 eV in cubic III–V compounds, 0.5 in cubic II–VI ones and 0.9 in ZnO, so it can close a narrow gap that is really open. Against the centre of the top levels in cells of 256 atoms, in r²SCAN without spin–orbit coupling, an alloy's valence edge was mostly within 0.04 eV, but up to 0.12 too low in alloys of very unlike anions, whose highest, partly localised level lay up to 0.18 above it. The small cell also mixes the valleys, so the conduction edge can lie 0.3 eV above the cell's lowest level, and is then uncertain by about 0.1.", "definition": "A barrier is the step in energy that a carrier meets in passing from the first layer into the second, as the mean of the superlattice's two interfaces. For electrons it is the second layer's conduction edge less the first's, and for holes the first layer's valence edge less the second's.", "barriers_eV": {"HSE06": {"electrons": -0.344, "holes": 0.818}, "HSE06 with spin–orbit coupling": {"electrons": -0.344, "holes": 0.883}}, "alignment_as_calculated": "of type II, with electrons in the second layer and holes in the first, whose edges lie 0.14 eV apart (within the method's error of touching)", "first_layer": {"material": "Si0.03125Ge0.96875", "cell": "one special quasirandom structure of 32 atoms", "unstrained_a_by_Vegards_law_A": 5.643, "mean_strain_in_plane_percent": -3.74, "strain_along_growth_axis_percent": 2.74, "mean_tensile_stress_in_plane_GPa": -6.2, "mean_bond_lengths_A": {"Ge–Ge": 2.409, "Si–Ge": 2.37}, "band_gap_eV": {"HSE06": 0.576, "HSE06 with spin–orbit coupling": 0.483}, "HSE06_valleys_above_conduction_edge_eV": {"Δ": [0.0, 0.0, 0.64], "L": [0.15, 0.15, 0.15, 0.15], "X": [0.2, 0.2, 0.77], "Γ": [0.69]}, "splitting_of_top_two_valence_bands_from_its_parents_under_this_strain_eV": 0.153, "small_cells_own_highest_level_above_the_valence_edge_eV": 0.008, "structure_before_relaxing": {"cell_A": [[7.682, 0.0, 0.0], [0.0, 7.682, 0.0], [0.0, 0.0, 11.698]], "symbols": ["Si", "Ge", "Ge", "Ge", "Ge", "Ge", "Ge", "Ge", "Ge", "Ge", "Ge", "Ge", "Ge", "Ge", "Ge", "Ge", "Ge", "Ge", "Ge", "Ge", "Ge", "Ge", "Ge", "Ge", "Ge", "Ge", "Ge", "Ge", "Ge", "Ge", "Ge", "Ge"], "positions_A": [[0.0, 0.0, 0.731], [1.92, 0.0, 2.193], [1.92, 1.92, 3.656], [0.0, 1.92, 5.118], [0.0, 0.0, 6.58], [1.92, 0.0, 8.042], [1.92, 1.92, 9.504], [0.0, 1.92, 10.967], [0.0, 3.841, 0.731], [1.92, 3.841, 2.193], [1.92, 5.762, 3.656], [0.0, 5.762, 5.118], [0.0, 3.841, 6.58], [1.92, 3.841, 8.042], [1.92, 5.762, 9.504], [0.0, 5.762, 10.967], [3.841, 0.0, 0.731], [5.762, 0.0, 2.193], [5.762, 1.92, 3.656], [3.841, 1.92, 5.118], [3.841, 0.0, 6.58], [5.762, 0.0, 8.042], [5.762, 1.92, 9.504], [3.841, 1.92, 10.967], [3.841, 3.841, 0.731], [5.762, 3.841, 2.193], [5.762, 5.762, 3.656], [3.841, 5.762, 5.118], [3.841, 3.841, 6.58], [5.762, 3.841, 8.042], [5.762, 5.762, 9.504], [3.841, 5.762, 10.967]]}, "structure_after_relaxing": {"cell_A": [[7.682, 0.0, 0.0], [0.0, 7.682, 0.0], [0.0, 0.0, 11.596]], "symbols": ["Si", "Ge", "Ge", "Ge", "Ge", "Ge", "Ge", "Ge", "Ge", "Ge", "Ge", "Ge", "Ge", "Ge", "Ge", "Ge", "Ge", "Ge", "Ge", "Ge", "Ge", "Ge", "Ge", "Ge", "Ge", "Ge", "Ge", "Ge", "Ge", "Ge", "Ge", "Ge"], "positions_A": [[-0.0, 0.0, 0.725], [1.894, -0.0, 2.15], [1.917, 1.915, 3.617], [0.0, 1.92, 5.072], [-0.0, -0.0, 6.522], [1.92, -0.0, 7.973], [1.915, 1.917, 9.428], [0.0, 1.894, 10.895], [0.0, 3.841, 0.725], [1.92, 3.841, 2.175], [1.917, 5.767, 3.617], [0.0, 5.762, 5.072], [-0.0, 3.841, 6.521], [1.916, 3.841, 7.978], [1.915, 5.765, 9.428], [0.0, 5.788, 10.895], [3.841, -0.0, 0.724], [5.788, -0.0, 2.15], [5.765, 1.915, 3.617], [3.841, 1.916, 5.067], [3.841, 0.0, 6.524], [5.762, -0.0, 7.973], [5.767, 1.917, 9.428], [3.841, 1.921, 10.87], [3.841, 3.841, 0.725], [5.762, 3.841, 2.175], [5.765, 5.767, 3.617], [3.841, 5.766, 5.067], [3.841, 3.841, 6.523], [5.766, 3.841, 7.978], [5.767, 5.765, 9.428], [3.841, 5.761, 10.87]]}}, "second_layer": {"material": "Si0.875Ge0.125", "cell": "one special quasirandom structure of 32 atoms", "unstrained_a_by_Vegards_law_A": 5.459, "mean_strain_in_plane_percent": -0.49, "strain_along_growth_axis_percent": 0.29, "mean_tensile_stress_in_plane_GPa": -0.7, "mean_bond_lengths_A": {"Ge–Ge": 2.422, "Si–Ge": 2.383, "Si–Si": 2.35}, "band_gap_eV": {"HSE06": 1.05, "HSE06 with spin–orbit coupling": 1.022}, "HSE06_valleys_above_conduction_edge_eV": {"Δ": [0.0, 0.0, 0.07], "X": [0.08, 0.12, 0.16], "L": [0.98, 0.98, 0.99, 0.98], "Γ": [2.13]}, "splitting_of_top_two_valence_bands_from_its_parents_under_this_strain_eV": 0.032, "small_cells_own_highest_level_above_the_valence_edge_eV": -0.001, "structure_before_relaxing": {"cell_A": [[7.682, 0.0, 0.0], [0.0, 7.682, 0.0], [0.0, 0.0, 10.969]], "symbols": ["Si", "Si", "Si", "Si", "Si", "Si", "Si", "Si", "Si", "Si", "Si", "Si", "Si", "Si", "Si", "Si", "Si", "Si", "Si", "Ge", "Si", "Ge", "Si", "Ge", "Si", "Si", "Si", "Si", "Si", "Si", "Ge", "Si"], "positions_A": [[0.0, 0.0, 0.686], [1.92, 0.0, 2.057], [1.92, 1.92, 3.428], [0.0, 1.92, 4.799], [0.0, 0.0, 6.17], [1.92, 0.0, 7.541], [1.92, 1.92, 8.912], [0.0, 1.92, 10.283], [0.0, 3.841, 0.686], [1.92, 3.841, 2.057], [1.92, 5.762, 3.428], [0.0, 5.762, 4.799], [0.0, 3.841, 6.17], [1.92, 3.841, 7.541], [1.92, 5.762, 8.912], [0.0, 5.762, 10.283], [3.841, 0.0, 0.686], [5.762, 0.0, 2.057], [5.762, 1.92, 3.428], [3.841, 1.92, 4.799], [3.841, 0.0, 6.17], [5.762, 0.0, 7.541], [5.762, 1.92, 8.912], [3.841, 1.92, 10.283], [3.841, 3.841, 0.686], [5.762, 3.841, 2.057], [5.762, 5.762, 3.428], [3.841, 5.762, 4.799], [3.841, 3.841, 6.17], [5.762, 3.841, 7.541], [5.762, 5.762, 8.912], [3.841, 5.762, 10.283]]}, "structure_after_relaxing": {"cell_A": [[7.682, 0.0, 0.0], [0.0, 7.682, 0.0], [0.0, 0.0, 10.95]], "symbols": ["Si", "Si", "Si", "Si", "Si", "Si", "Si", "Si", "Si", "Si", "Si", "Si", "Si", "Si", "Si", "Si", "Si", "Si", "Si", "Ge", "Si", "Ge", "Si", "Ge", "Si", "Si", "Si", "Si", "Si", "Si", "Ge", "Si"], "positions_A": [[0.004, 0.0, 0.683], [1.913, -0.003, 2.058], [1.897, 1.924, 3.397], [0.007, 1.924, 4.779], [0.028, -0.001, 6.129], [1.913, -0.007, 7.528], [1.898, 1.921, 8.876], [0.005, 1.925, 10.267], [0.007, 3.842, 0.688], [1.913, 3.845, 2.058], [1.916, 5.758, 3.423], [0.004, 5.758, 4.786], [0.004, 3.841, 6.149], [1.914, 3.848, 7.529], [1.916, 5.761, 8.902], [0.027, 5.759, 10.289], [3.837, -0.019, 0.709], [5.769, -0.007, 2.053], [5.785, 1.92, 3.401], [3.834, 1.923, 4.78], [3.813, -0.021, 6.154], [5.768, 0.017, 7.506], [5.785, 1.944, 8.895], [3.838, 1.925, 10.269], [3.834, 3.861, 0.714], [5.769, 3.849, 2.053], [5.765, 5.762, 3.428], [3.837, 5.757, 4.787], [3.837, 3.86, 6.175], [5.769, 3.824, 7.508], [5.764, 5.736, 8.924], [3.813, 5.759, 10.292]]}}, "superlattice_before_relaxing": {"cell_A": [[7.682, 0.0, 0.0], [0.0, 7.682, 0.0], [0.0, 0.0, 33.818]], "symbols": ["Si", "Ge", "Ge", "Ge", "Ge", "Ge", "Ge", "Ge", "Ge", "Ge", "Ge", "Ge", "Ge", "Ge", "Ge", "Ge", "Ge", "Ge", "Ge", "Ge", "Ge", "Ge", "Ge", "Ge", "Ge", "Ge", "Ge", "Ge", "Ge", "Ge", "Ge", "Ge", "Si", "Ge", "Ge", "Ge", "Ge", "Ge", "Ge", "Ge", "Ge", "Ge", "Ge", "Ge", "Ge", "Ge", "Ge", "Ge", "Si", "Si", "Si", "Si", "Si", "Si", "Si", "Si", "Si", "Si", "Si", "Si", "Si", "Si", "Si", "Si", "Si", "Si", "Si", "Ge", "Si", "Ge", "Si", "Ge", "Si", "Si", "Si", "Si", "Si", "Si", "Ge", "Si", "Si", "Si", "Si", "Si", "Si", "Si", "Si", "Si", "Si", "Si", "Si", "Ge", "Si", "Si", "Si", "Si"], "positions_A": [[7.682, 0.0, 0.725], [1.894, 0.0, 2.15], [1.917, 1.915, 3.617], [0.0, 1.92, 5.072], [0.0, 0.0, 6.522], [1.92, 0.0, 7.973], [1.915, 1.917, 9.428], [0.0, 1.894, 10.895], [0.0, 3.841, 0.725], [1.92, 3.841, 2.175], [1.917, 5.767, 3.617], [0.0, 5.762, 5.072], [0.0, 3.841, 6.521], [1.916, 3.841, 7.978], [1.915, 5.765, 9.428], [0.0, 5.788, 10.895], [3.841, 0.0, 0.724], [5.788, 0.0, 2.15], [5.765, 1.915, 3.617], [3.841, 1.916, 5.067], [3.841, 0.0, 6.524], [5.762, 0.0, 7.973], [5.767, 1.917, 9.428], [3.841, 1.921, 10.87], [3.841, 3.841, 0.725], [5.762, 3.841, 2.175], [5.765, 5.767, 3.617], [3.841, 5.766, 5.067], [3.841, 3.841, 6.523], [5.766, 3.841, 7.978], [5.767, 5.765, 9.428], [3.841, 5.761, 10.87], [7.682, 0.0, 12.32], [1.894, 0.0, 13.746], [1.917, 1.915, 15.213], [0.0, 1.92, 16.667], [0.0, 3.841, 12.321], [1.92, 3.841, 13.771], [1.917, 5.767, 15.213], [0.0, 5.762, 16.667], [3.841, 0.0, 12.32], [5.788, 0.0, 13.746], [5.765, 1.915, 15.213], [3.841, 1.916, 16.663], [3.841, 3.841, 12.32], [5.762, 3.841, 13.771], [5.765, 5.767, 15.213], [3.841, 5.766, 16.663], [0.004, 0.0, 18.076], [1.913, 7.679, 19.451], [1.897, 1.924, 20.79], [0.007, 1.924, 22.173], [0.028, 7.681, 23.522], [1.913, 7.675, 24.921], [1.898, 1.921, 26.269], [0.005, 1.925, 27.661], [0.007, 3.842, 18.081], [1.913, 3.845, 19.452], [1.916, 5.758, 20.816], [0.004, 5.758, 22.179], [0.004, 3.841, 23.543], [1.914, 3.848, 24.922], [1.916, 5.761, 26.296], [0.027, 5.759, 27.683], [3.837, 7.663, 18.102], [5.769, 7.675, 19.446], [5.785, 1.92, 20.795], [3.834, 1.923, 22.173], [3.813, 7.661, 23.548], [5.768, 0.017, 24.9], [5.785, 1.944, 26.289], [3.838, 1.925, 27.663], [3.834, 3.861, 18.108], [5.769, 3.849, 19.447], [5.765, 5.762, 20.822], [3.837, 5.757, 22.181], [3.837, 3.86, 23.568], [5.769, 3.824, 24.902], [5.764, 5.736, 26.317], [3.813, 5.759, 27.685], [0.004, 0.0, 29.025], [1.913, 7.679, 30.401], [1.897, 1.924, 31.739], [0.007, 1.924, 33.122], [0.007, 3.842, 29.031], [1.913, 3.845, 30.401], [1.916, 5.758, 31.766], [0.004, 5.758, 33.129], [3.837, 7.663, 29.052], [5.769, 7.675, 30.396], [5.785, 1.92, 31.744], [3.834, 1.923, 33.123], [3.834, 3.861, 29.057], [5.769, 3.849, 30.396], [5.765, 5.762, 31.771], [3.837, 5.757, 33.13]]}, "superlattice_after_relaxing": {"cell_A": [[7.682, 0.0, 0.0], [0.0, 7.682, 0.0], [0.0, 0.0, 33.818]], "symbols": ["Si", "Ge", "Ge", "Ge", "Ge", "Ge", "Ge", "Ge", "Ge", "Ge", "Ge", "Ge", "Ge", "Ge", "Ge", "Ge", "Ge", "Ge", "Ge", "Ge", "Ge", "Ge", "Ge", "Ge", "Ge", "Ge", "Ge", "Ge", "Ge", "Ge", "Ge", "Ge", "Si", "Ge", "Ge", "Ge", "Ge", "Ge", "Ge", "Ge", "Ge", "Ge", "Ge", "Ge", "Ge", "Ge", "Ge", "Ge", "Si", "Si", "Si", "Si", "Si", "Si", "Si", "Si", "Si", "Si", "Si", "Si", "Si", "Si", "Si", "Si", "Si", "Si", "Si", "Ge", "Si", "Ge", "Si", "Ge", "Si", "Si", "Si", "Si", "Si", "Si", "Ge", "Si", "Si", "Si", "Si", "Si", "Si", "Si", "Si", "Si", "Si", "Si", "Si", "Ge", "Si", "Si", "Si", "Si"], "positions_A": [[7.681, 0.001, 0.697], [1.888, -0.003, 2.136], [1.917, 1.915, 3.603], [0.0, 1.92, 5.064], [-0.0, 0.002, 6.52], [1.92, 0.001, 7.974], [1.915, 1.917, 9.432], [-0.0, 1.894, 10.903], [-0.001, 3.841, 0.695], [1.916, 3.845, 2.16], [1.913, 5.768, 3.609], [0.0, 5.762, 5.07], [-0.0, 3.84, 6.519], [1.916, 3.841, 7.978], [1.915, 5.765, 9.432], [-0.0, 5.789, 10.903], [3.842, -0.026, 0.715], [5.794, -0.003, 2.137], [5.765, 1.915, 3.604], [3.841, 1.917, 5.058], [3.841, 0.001, 6.519], [5.762, 0.001, 7.974], [5.767, 1.917, 9.432], [3.841, 1.921, 10.877], [3.842, 3.868, 0.712], [5.766, 3.845, 2.162], [5.769, 5.768, 3.61], [3.841, 5.765, 5.06], [3.841, 3.841, 6.519], [5.766, 3.841, 7.979], [5.767, 5.765, 9.432], [3.841, 5.762, 10.878], [7.682, -0.0, 12.332], [1.893, 0.001, 13.761], [1.918, 1.914, 15.235], [-0.001, 1.919, 16.699], [0.0, 3.841, 12.333], [1.921, 3.84, 13.788], [1.918, 5.768, 15.23], [-0.001, 5.763, 16.689], [3.841, 0.001, 12.331], [5.789, 0.001, 13.76], [5.764, 1.914, 15.234], [3.842, 1.912, 16.692], [3.841, 3.84, 12.332], [5.761, 3.84, 13.787], [5.764, 5.768, 15.229], [3.842, 5.769, 16.689], [-0.001, -0.006, 18.094], [1.917, 7.676, 19.446], [1.898, 1.927, 20.779], [0.01, 1.925, 22.167], [0.03, 7.68, 23.516], [1.913, 7.675, 24.919], [1.898, 1.921, 26.266], [0.006, 1.926, 27.657], [-0.003, 3.847, 18.089], [1.919, 3.847, 19.432], [1.921, 5.755, 20.809], [0.004, 5.756, 22.171], [0.005, 3.842, 23.538], [1.913, 3.847, 24.92], [1.917, 5.76, 26.294], [0.029, 5.757, 27.681], [3.842, 7.681, 18.102], [5.765, 7.677, 19.451], [5.785, 1.921, 20.797], [3.832, 1.924, 22.17], [3.812, 7.661, 23.544], [5.769, 0.017, 24.896], [5.785, 1.945, 26.287], [3.836, 1.926, 27.663], [3.844, 3.842, 18.087], [5.763, 3.845, 19.446], [5.761, 5.76, 20.819], [3.837, 5.756, 22.179], [3.836, 3.86, 23.566], [5.769, 3.824, 24.898], [5.764, 5.734, 26.317], [3.811, 5.756, 27.686], [0.004, 0.001, 29.02], [1.911, 7.679, 30.396], [1.889, 1.914, 31.748], [-0.003, 1.896, 33.129], [0.01, 3.841, 29.03], [1.908, 3.844, 30.413], [1.909, 5.768, 31.77], [-0.001, 5.787, 33.137], [3.837, 7.663, 29.05], [5.771, 7.674, 30.386], [5.793, 1.916, 31.733], [3.844, 1.918, 33.102], [3.831, 3.861, 29.064], [5.774, 3.85, 30.395], [5.773, 5.766, 31.765], [3.842, 5.764, 33.106]]}, "run_times": ["r²SCAN+rVV10 relaxation of a strained layer in VASP, 2 runs (32 atoms): 632 to 2,670 s each on 16 vCPUs (AMD EPYC, Intel Xeon).", "r²SCAN and HSE06 levels of a strained layer in VASP, 2 runs (32 atoms): 923 to 4,366 s each on 16 vCPUs (AMD EPYC).", "r²SCAN levels of a strained layer, without and with spin–orbit coupling, in VASP, 2 runs (32 atoms): 376 to 696 s each on 16 vCPUs (AMD EPYC, Intel Xeon).", "r²SCAN relaxation of the superlattice in VASP (96 atoms): 1,052 s on 60 vCPUs (AMD EPYC)."]}